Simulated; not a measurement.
{"formula": "Tl2CoCl4", "space_group": "P2_1/m", "property": "orbital make-up of the electronic states", "method": {"name": "r²SCAN+U+rVV10 (U = 2.3 eV on Co), with Löwdin's projections of the states", "program": "our DFT code", "known_error": "In our tests on eleven compounds of Cr to Ni, VASP's U, which acts on other orbitals than our DFT code's, gave the d states 1 to 9 points more of the valence edge, in one made the lowest empty state another band's, and moved the d states' centre up by up to 0.4 eV and the anion's p down by up to 0.6 in the five where those were compared, while another choice of orbitals often changes a share by 10 to 60% of itself."}, "notes": ["Our DFT code projects the states on free atoms' orbitals, made orthogonal by Löwdin's method, and our own script averages over energy, so counts and shares are approximate.", "A shell's centre is the mean energy of the middle 80% of its filled states, over all its element's atoms, and its marks are the means around their 10% and 90% points. Its count includes its share of the bonds, so a formally empty shell has one too.", "Energies are from the valence-band top, and states are counted down to −12 eV, or −17 for Tl 6s, Tl 6p and Cl 3p. A shell may have gaps between its marks, so its centre is a mean and needn't be a level. Weight in a distant band can pull a mark far out, and the centre too.", "The U lowers the filled states of the shell that it acts on and raises the empty ones, so these figures depend on its size.", "The shares of the highest filled and the lowest empty state are means over any states that are degenerate with them. Those within 0.3 eV can differ, since a flatter band nearby can outweigh that state.", "The rest of the states lies in shells that aren't named, such as most elements' outer s, or in no orbital, as between the atoms. Most metals' empty p shells aren't projected on, so their neighbours' counts and shares take in part of that weight.", "These states are calculated without spin–orbit coupling, which would split Tl 6p.", "The remaining notes are on the crystal's structure and ground state.", "In our tests on five chlorides and bromides, the gap in r²SCAN with a U was up to 1.5 eV too narrow.", "r²SCAN+U+rVV10 can choose the wrong magnetic order, or give one to a crystal that really has none."], "caution": "The crystal's structure or ground state is in some doubt; see the notes after the results.", "structure": {"cell": {"a": 6.583, "b": 6.9, "c": 9.147, "beta": 110.57}, "sites": [["Tl", "2e", 0.1874, 0.25, 0.0274], ["Tl", "2e", 0.315, 0.25, 0.5886], ["Co", "2e", 0.8041, 0.25, 0.2224], ["Cl", "2e", 0.566, 0.25, 0.3493], ["Cl", "2e", 0.6331, 0.25, 0.9573], ["Cl", "4f", -0.0298, 0.4925, 0.7083]], "relaxed_in": "r²SCAN+U+rVV10 (U = 2.3 eV on Co)", "starting_structure": "a guess, made by putting other elements into another crystal's structure, and relaxing or resizing it with learned potentials"}, "values": {"filled_shells": {"Tl 6s": {"electrons_per_atom": 1.9, "centre_eV": -3.14, "lower_mark_eV": -4.8, "upper_mark_eV": -0.5}, "Tl 6p": {"electrons_per_atom": 0.7, "centre_eV": null, "lower_mark_eV": null, "upper_mark_eV": -1.2}, "Co 3d": {"electrons_per_atom": 7.2, "centre_eV": -3.04, "lower_mark_eV": -4.9, "upper_mark_eV": -0.6}, "Cl 3p": {"electrons_per_atom": 5.5, "centre_eV": -2.07, "lower_mark_eV": -4.1, "upper_mark_eV": -0.7}}, "shares_within_0.3_eV_of_the_valence_band_top_percent": {"Cl 3p": 55, "Co 3d": 26, "Tl 6s": 16, "Tl 6p": 2, "the rest": 1}, "shares_within_0.3_eV_of_the_conduction_band_bottom_percent": {"Co 3d": 80, "Cl 3p": 10, "Tl 6p": 5, "the rest": 5}, "shares_of_the_highest_filled_state_percent": {"Cl 3p": 58, "Co 3d": 21, "Tl 6s": 19, "Tl 6p": 1, "the rest": 1}, "shares_of_the_lowest_empty_state_percent": {"Co 3d": 77, "Tl 6p": 9, "Cl 3p": 9, "the rest": 5}}, "ground_state": {"method": "r²SCAN+U+rVV10", "program": "our DFT code", "energy_above_hull_meV_per_atom": 17, "magnetic_order": "antiferromagnetic"}, "notes_on_the_results": {"notes": ["Part of Tl 6p lies far down, among the s bands, which pull its lower mark down to −14.5 eV, and can pull its centre too, which comes out at −4.86 eV, so neither is given as a value.", "The remaining notes are on the crystal's structure and ground state.", "The electrons with a U may settle in several states, and this is the lowest that a search found in this cell."]}, "run_times": {"this_property": ["Our DFT code, r²SCAN+U+rVV10 single point with density of states (28 atoms, 36 k-points, 324-point k-mesh for the density of states, spin-polarised): 4.4 min on 16 vCPUs (Intel Xeon)."]}}